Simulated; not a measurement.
{"formula": "CaNF", "space_group": "C2/m", "property": "relaxed structure and formation energy", "method": {"name": "r²SCAN", "program": "dft", "known_error": "On oxides and halides in our tests, it missed measured formation enthalpies by 0.07 eV per atom and volumes by 1% on average. Its competing phases and elements may have used any of our builds. Put on one zero, their energies agreed within 0.13 meV per atom in nine of ten, but about one magnetic run in fifty ended in another state."}, "notes": ["A learned potential took the relaxation's first steps, and DFT finished it. No distortion of lower symmetry was looked for, except any that an order of spins or orbitals brings, so the crystal may be unstable against one.", "The hull is built from a list of measured and predicted phases of these elements, in the same method. Most of those were relaxed by a learned potential and then loosely by DFT, which in a few left the potential's cell as it was.", "The formation energy is relative to fcc Ca, N₂ molecules and F₂ molecules.", "Our list of phases has no other structure of this formula, so none was compared.", "Its gap is called direct or indirect in the zone of the magnetic cell, which is twice as large as the crystal's primitive cell and folds its bands.", "Where the moments lie on non-metals, the gap in r²SCAN can be far narrower than a hybrid functional's.", "r²SCAN can choose the wrong magnetic order, or give one to a crystal that really has none."], "values": {"formation_energy_eV_per_atom": -2.379, "energy_above_hull_meV_per_atom": 68, "cohesive_energy_eV_per_atom": 4.96, "band_gap_eV": 0.87, "gap_is_direct": false, "least_direct_gap_eV": 0.94, "density_g_per_cm3": 2.98, "volume_Å3_per_atom": 13.59, "magnetic_order": "antiferromagnetic", "kind_of_order_is_decided_in_this_method": true, "net_moment_μB_per_formula_unit": 0.0, "dimensions_of_bonding": 3, "is_polar": false, "nearest_neighbours_Å": {"N–N": 1.27, "Ca–F": 2.33}, "neighbours": {"Ca": "4 F (1 at 2.33, 1 at 2.39 and 2 at 2.44 Å) and 4 N (2 at 2.44 and 2 at 2.53 Å)", "N": "1 N at 1.27 Å and 4 Ca (2 at 2.44 and 2 at 2.53 Å)", "F": "4 Ca (1 at 2.33, 1 at 2.39 and 2 at 2.44 Å)"}, "shortest_distances_of_other_pairs_Å": {"Ca–Ca": 3.73}, "lowest_mixture_of_other_formulas": [{"formula": "CaF2", "space_group": "Fm-3m", "share_of_atoms": 0.5, "formation_energy_eV_per_atom": -4.245, "structure_is_from": "the Materials Project"}, {"formula": "CaN2", "space_group": "I4/mmm", "share_of_atoms": 0.5, "formation_energy_eV_per_atom": -0.648, "structure_is_from": "the Materials Project"}], "energy_above_that_mixture_meV_per_atom": 68}, "structure": {"cell": {"a": 6.088, "b": 4.314, "c": 6.21, "beta": 91.29}, "sites": [["Ca", "4i", 0.1805, 0, 0.7526], ["N", "4g", 0, 0.3532, 0], ["F", "4i", 0.1918, 0, 0.3774]], "relaxed_in": "r²SCAN", "before_relaxation": {"source": "a calculated one from the Alexandria database", "space_group": "C2/m", "cell": {"a": 6.042, "b": 4.37, "c": 6.327, "beta": 91.06}, "sites": [["Ca", "4i", 0.178, 0, 0.7528], ["N", "4g", 0, 0.3549, 0], ["F", "4i", 0.1965, 0, 0.3787]]}}, "notes_on_the_results": {"notes": ["Through its 4 N and 4 F, Ca shares edges with 11 Ca, and corners with 2 Ca."]}, "run_times": {"relaxation_and_ground_state": ["The learned potential PET-MAD, first guess at the structure, which DFT may not use (6 atoms): 15 s on 4 vCPUs (AMD EPYC).", "r²SCAN single point, 5 runs (6 atoms): from 8 s (384 k-points, light settings) to 15 s (1,080 k-points) on 4 vCPUs (AMD EPYC), summing to 57 s.", "r²SCAN single point, 7 runs (spin-polarised): from 6 s to 12 s (both of those: 12 atoms, 192 k-points, light settings) on 16 vCPUs (AMD EPYC), summing to 61 s.", "r²SCAN relaxation, 4 runs: from 6 s (6 atoms, 486 k-points, 3 steps) to 15 s (12 atoms, 243 k-points, spin-polarised, 6 steps) on 16 vCPUs (AMD EPYC), summing to 44 s.", "r²SCAN single point with band energies, 3 runs (12 atoms, 243 k-points, spin-polarised): from 9 s (bands at 15 k-points) to 14 s (bands at 240 k-points) on 16 vCPUs (AMD EPYC), summing to 34 s.", "Together these used 42 vCPU-minutes."]}}